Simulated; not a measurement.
{"formula": "MnCu3", "space_group": "Pm-3m", "property": "dilute substitutional solute", "of": {"solute": "Sn"}, "method": {"name": "r²SCAN supercell, relaxed in a fixed cell and corrected for its strain", "program": "dft", "known_error": "In pure non-magnetic metals, plain r²SCAN missed 22 measured heats of solution by 0.13 eV on average and up to 0.5, 32 changes of volume by 0.6 Å³ and up to 3.8, with transition metals' the worst, and 18 bindings with a vacancy by 0.07 eV and up to 0.2, and all three heats at saturation were 0.3 to 0.7 eV too high; no compound was checked; no magnet was checked in this functional."}, "notes": ["One atom of Sn took the place of one of Mn or Cu in an antiferromagnetic supercell of 64 atoms that repeats every 10.3 Å, and the atoms were relaxed in the fixed cell. Each of three unlike sites was calculated.", "No site between the atoms was calculated. Each relaxation kept its starting symmetry, so a lower form with less would have been missed. Zero-point motion and the entropy of vibrations are left out.", "The remaining notes are on the crystal's structure and ground state.", "r²SCAN can give a metal moments that are too large, or that the real one lacks, and can choose the wrong order."], "caution": "The crystal's structure or ground state is in some doubt; see the notes after the results.", "values": {"replaces": "Mn", "heat_of_solution_from_its_element_eV": -0.06, "chemical_potential_of_the_replaced_atom_for_that_heat_from_its_element_eV": -0.18, "heat_of_solution_at_saturation_eV": 0.03, "change_of_volume_Å3_per_solute_atom": 6.3}, "structure": {"cell": {"a": 3.673}, "sites": [["Mn", "1a", 0, 0, 0], ["Cu", "3c", 0, 0.5, 0.5]], "relaxed_in": "r²SCAN", "starting_structure": "an ordered model of a disordered alloy, made by putting other elements into a structure from the Materials Project or the Crystallography Open Database and relaxing it with the learned potential PET-OMat"}, "ground_state": {"method": "r²SCAN", "program": "dft", "energy_above_hull_meV_per_atom": 51, "magnetic_order": "antiferromagnetic"}, "notes_on_the_results": {"notes": ["Its heat of solution on Mn is −0.06 eV, counted from grey Sn (space group Fd-3m), so dissolving it gives off heat. That is for the growth of the host that favours the solute most, with a chemical potential, counted from the element at 0 K, of −0.18 eV for Mn, in equilibrium with solid MnCu₄ (structure by analogy). It would be 0.23 eV on Cu and 0.28 eV on Cu, in the growth that favours each. At saturation the heat on Mn is 0.03 eV, with chemical potentials, counted from the elements at 0 K, of −0.09 eV for Sn and −0.18 eV for Mn, in equilibrium with solid MnCu₄ (structure by analogy) and solid MnCuSn from our own calculations. That heat depends on how stable solid MnCu₄ and solid MnCuSn really are, for which only a predicted structure was used. With little or no cost even then, it may dissolve far beyond the dilute limit, or form a compound that isn't listed. The host lies 51 meV per atom above its competing phases, which set the chemical potentials. Its own atoms' are on average that much higher, and one element's may be several times that, which would shift the heats. r²SCAN puts grey tin about 0.1 eV too low beside the metal, which raises a heat that is counted from it.", "Relaxing moves the nearest atoms: 12 Cu by 0.06 Å outwards on average. By the cell's stress and the host's bulk modulus, each atom of Sn would swell the crystal by 6.3 Å³, or 50% of a mean atom's volume. For the fixed cell's strain, 0.01 eV has been taken off its energy there. The Sn itself has next to no moment. The cell has a net moment of 4.06 μB.", "The remaining notes are on the crystal's structure and ground state.", "Another structure of this formula, one from the Materials Project in space group P6_3/mmc, lies 16 meV per atom below the crystal.", "In its magnetic order, a distortion strains the crystal by up to 1.4%, which is averaged out in the structure that is given."]}, "run_times": {"this_property": ["Choice of a supercell: 2 s on 16 vCPUs (AMD EPYC).", "r²SCAN single point, 6 runs (spin-polarised): from 12 s (8 atoms, 1,600 k-points) to 8.3 min (64 atoms, 200 k-points) on 16 vCPUs, summing to 19 min.", "r²SCAN relaxation in a fixed cell, 6 runs (64 atoms, 3×3×3 k-mesh, spin-polarised): from 70 s (5 steps) to 4.6 min (4 steps) on 16 vCPUs (AMD EPYC), summing to 12 min.", "Together these used 8.4 vCPU-hours.", "Its runs, timed or not, include those on the perfect crystal, but not any shared ones behind its elements' energies and its competing phases."]}}